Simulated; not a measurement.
{"formula": "SnTe3O8", "space_group": "Ia-3", "property": "lattice thermal conductivity", "of": {"temperature_K": 600}, "method": {"name": "the phonons' Boltzmann equation by relaxation times, with three-phonon and isotope scattering, and wave-like tunnelling between branches, on forces from r²SCAN", "program": "The DFT code and phono3py 4.13, with our own scripts for the force constants", "known_error": "In our tests near 300 K, some in PBEsol, crystals that were too anharmonic for this method or had imaginary modes came out at 0.3 to 4 times the measured value."}, "notes": ["An element's sites are numbered in the order in which the structure lists them.", "The values leave out spin–orbit coupling.", "The remaining notes are on the crystal's structure and ground state.", "The gap in r²SCAN is typically 20 to 30% too narrow, by our tests."], "caution": "Some of these results are doubtful; see the notes after them.", "values": {"conductivity_W_per_m_K": null}, "structure": {"cell": {"a": 11.256}, "sites": [["Sn", "8a", 0, 0, 0], ["Te", "24d", 0.2024, 0, 0.25], ["O", "16c", 0.1662, 0.1662, 0.1662], ["O", "48e", 0.0674, 0.1391, 0.5966]], "relaxed_in": "r²SCAN", "starting_structure": "a measured one from the Crystallography Open Database"}, "ground_state": {"method": "r²SCAN", "program": "dft", "energy_above_hull_meV_per_atom": 0, "magnetic_order": "none"}, "notes_on_the_results": {"notes": ["The conductivity isn't settled, since the fitted force constants give imaginary phonons, among them one of 19i cm⁻¹ at H (in the Brillouin zone of Ia-3), with 98% of its kinetic energy on O (98% on O2), so the crystal may be unstable at 0 K in this method, though the error from the fit or the k-points can be as large in a soft mode.", "With the imaginary modes simply left out, phono3py gives 1.1 W/(m K) at 600 K, as a mean over directions. That is by relaxation times and tunnelling, and without four-phonon scattering. It may be far off, and counts as no value. In our test in DFT, five real crystals with modes of up to 110i cm⁻¹ came out at 0.3 to 1.9 times their measured conductivities.", "Its harmonic spectrum, by frozen waves, leaves it unsettled whether any mode is imaginary. The lowest came out at 10i cm⁻¹ at H."]}, "run_times": {"this_property": ["Drawing of randomly displaced supercells: 5 s on 4 vCPUs (AMD EPYC).", "r²SCAN single point, 34 runs: from 19 s (240 atoms, 1 k-point) to 1.7 min (240 atoms, 4 k-points) on 16 vCPUs, summing to 28 min.", "r²SCAN DFPT permittivity and Born charges with their ground state (48 atoms, 3×3×3 k-mesh, further k-points of its own for the field's response): 49 s on 16 vCPUs (AMD EPYC).", "phono3py, harmonic phonons, after a fit of force constants to given forces (48 atoms, 125 q-points): 1.9 min on 16 vCPUs (AMD EPYC).", "phono3py, phonon Boltzmann transport by relaxation times with three-phonon scattering, after a fit of force constants to given forces (48 atoms, 125 q-points): 4.6 min on 16 vCPUs (AMD EPYC).", "Together these used 9.5 vCPU-hours."]}}